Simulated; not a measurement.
{"material": "amorphous Al₇₇Hf₂₃ oxide", "family": "amorphous high-κ oxides", "design": {"base": "Al", "second": "Hf", "second_percent": 23, "third": null, "third_percent": 0, "fourth": null, "fourth_percent": 0, "nitrogen": 0}, "nominal_atomic_percent": {"Al": 29.45, "Hf": 8.8, "O": 61.76}, "method": "One cell of this glass, which learned potentials quenched from the melt and DFT then relaxed. One cell's values scatter about the glass's. Springs kept the hot anions from pairing. So fast a quench leaves more disorder than a real glass has, and the composition may really crystallise or unmix. VASP then calculated the cells in r²SCAN+rVV10 at one k-point, without spin. A cell counts as relaxed if no force is over 0.15 eV/Å. A learned potential proposes how the ions follow a strain or a field, and directions in which it slides are pinned. That can leave one cell's modulus a fifth too high. The moduli are Voigt's averages, an upper bound. Neighbours are counted within 1.32 times the cation's usual distance to its three nearest anions, and their means are over the cations. The mean bond length averages each kind of bond's median. The formation energy is from the elements' crystals and molecules, whose runs had their own cutoff and k-meshes, with no correction. The electrons' responses are plain r²SCAN's. The spectrum is of independent electrons on a finer mesh, with the empty bands raised by HSE06's shift. Tauc's line is fitted where α is 30,000 to 200,000 per cm, and no gap is given where it ends well below the cells' lowest transitions. The index is at 633 nm, from ε∞ in a finite field, with that spectrum's dispersion.", "check_against_measurements": {"summary": "Against measurements on dense films and bulk glasses of oxides and oxynitrides, this method's mean error, and its root-mean-square error in a change, were: density 1% low and 5% (45 cases); Young's modulus 18% low and 21% (29 cases); index 1% high and 3% (34 cases); dielectric constant κ 3% low and 37% (76 cases); Tauc gap 13% low and 23% (31 cases, and 1 with no value). Over amorphous materials of all sorts, they were 1% high and 2% for 50 bond lengths, and 1% high and 13% for 53 coordination numbers. No formation energy or thermal conductivity was compared.", "properties": {"density": {"bar": "met", "least_change_taken_as_resolved": "12%"}, "Young's modulus": {"bar": "missed, with an error in a change of 21% (23% among films), against a bar of 11% and 64% for predicting no change", "least_change_taken_as_resolved": "26%"}, "refractive index": {"bar": "missed, with an error in a change of 4.1% among films, against a bar of 3.5% and 19% for predicting no change", "least_change_taken_as_resolved": "7%"}, "dielectric constant κ": {"bar": "missed, with an error in a change of 37% (45% among films), against a bar of 15% and 90% for predicting no change", "least_change_taken_as_resolved": "57%"}, "Tauc gap": {"bar": "missed, with an error in a change of 23%, against a bar of 9% and 39% for predicting no change", "least_change_taken_as_resolved": "26%"}, "mean bond length": {"bar": "missed, with an error in a change of 2.7% among films, against a bar of 2% and 22% for predicting no change", "least_change_taken_as_resolved": "4%"}, "mean coordination number": {"bar": "missed, with an error in a change of 13% (15% among films), against a bar of 10% and 69% for predicting no change", "least_change_taken_as_resolved": "17%"}}}, "atoms_in_the_cell": {"Al": 30, "Hf": 9, "O": 63}, "density_g_per_cm3": 5.065, "youngs_modulus_gpa": 152.484, "mean_coordination": 5.0, "mean_bond_length_angstrom": 1.901, "formation_energy_ev_per_atom": -3.354, "static_dielectric_constant": 10.99, "refractive_index": 1.803, "tauc_gap_ev": 5.726, "bulk_modulus_gpa": 137.84, "shear_modulus_gpa": 57.951, "electronic_dielectric_constant": 3.188, "hse06_gap_between_levels_at_gamma_ev": 5.644, "failures": [], "structure_from_the_learned_potential": {"cubic_cell_side_angstrom": 10.403, "positions_angstrom": {"Al": [[6.857, 5.495, 5.839], [3.3, 8.892, 1.666], [10.245, 7.992, 4.188], [7.315, 7.995, 4.295], [0.526, 2.02, 7.697], [9.65, 3.288, 10.335], [2.558, 3.499, 9.774], [8.951, 8.682, 7.081], [1.554, 4.275, 6.791], [3.661, 5.338, 1.88], [2.41, 6.714, 9.644], [6.716, 7.018, 1.358], [4.741, 5.344, 8.481], [4.167, 0.963, 8.968], [1.143, 0.409, 4.863], [1.507, 7.02, 6.667], [4.883, 8.337, 9.864], [1.613, 1.249, 0.73], [10.063, 3.129, 4.818], [7.126, 7.209, 8.511], [5.855, 2.764, 7.058], [3.532, 1.699, 5.868], [4.409, 9.681, 4.57], [5.303, 8.007, 6.549], [0.992, 3.858, 2.164], [9.718, 0.604, 2.923], [0.436, 7.084, 1.432], [2.599, 7.275, 3.678], [7.678, 4.296, 8.678], [10.036, 6.184, 8.786]], "Hf": [[2.231, 9.623, 7.731], [6.591, 10.31, 1.824], [6.527, 2.356, 4.062], [3.926, 1.858, 2.224], [9.775, 9.87, 10.066], [6.216, 3.983, 0.963], [4.104, 4.641, 5.235], [7.714, 1.32, 8.9], [8.684, 4.947, 3.051]], "O": [[5.932, 8.789, 4.981], [7.591, 6.209, 4.421], [2.399, 7.601, 8.149], [1.354, 7.39, 4.896], [3.268, 1.876, 10.188], [5.283, 6.308, 5.877], [8.828, 8.36, 5.235], [7.793, 5.642, 1.32], [6.617, 7.758, 10.145], [9.738, 1.937, 9.035], [7.144, 8.331, 2.538], [9.649, 3.769, 1.65], [7.767, 3.011, 10.188], [4.138, 3.764, 1.194], [1.776, 3.22, 8.216], [0.292, 4.389, 3.796], [8.384, 3.317, 4.51], [1.057, 3.062, 0.221], [9.288, 4.706, 9.28], [4.619, 3.977, 7.404], [4.506, 3.027, 3.783], [2.667, 5.626, 6.311], [4.054, 9.633, 8.986], [5.03, 9.34, 1.024], [8.939, 7.531, 8.554], [3.252, 1.067, 7.483], [0.484, 5.737, 7.337], [7.552, 2.923, 7.55], [0.227, 9.674, 3.788], [0.943, 0.64, 6.62], [0.46, 8.558, 7.006], [2.746, 0.15, 1.607], [2.666, 3.216, 5.666], [6.84, 3.903, 2.826], [7.822, 0.15, 0.179], [0.08, 3.236, 6.47], [10.319, 0.742, 1.252], [1.804, 7.873, 2.202], [5.273, 5.984, 1.52], [5.25, 0.5, 3.385], [2.006, 2.411, 2.321], [5.866, 1.867, 1.389], [0.141, 1.635, 4.105], [0.743, 6.535, 10.112], [2.918, 0.512, 4.689], [5.086, 7.114, 8.337], [3.446, 7.619, 0.303], [9.827, 8.403, 0.814], [7.45, 5.662, 7.492], [3.777, 8.963, 6.238], [8.787, 10.167, 8.107], [1.276, 0.003, 9.466], [3.226, 5.151, 9.431], [3.777, 8.54, 3.388], [3.499, 5.753, 3.623], [9.833, 6.789, 2.925], [7.963, 0.8, 3.154], [6.982, 8.379, 7.219], [5.731, 1.584, 8.561], [1.888, 5.302, 1.624], [6.152, 3.915, 5.501], [5.349, 1.591, 5.819], [6.127, 4.821, 9.462]]}}, "structure_relaxed_by_dft": {"cubic_cell_side_angstrom": 10.393, "positions_angstrom": {"Al": [[6.856, 5.483, 5.837], [3.293, 8.882, 1.664], [10.234, 7.987, 4.175], [7.307, 7.991, 4.295], [0.535, 2.008, 7.692], [9.638, 3.273, 10.328], [2.551, 3.499, 9.769], [8.942, 8.672, 7.068], [1.551, 4.269, 6.781], [3.661, 5.328, 1.878], [2.407, 6.703, 9.642], [6.715, 7.013, 1.358], [4.732, 5.339, 8.47], [4.16, 0.966, 8.959], [1.144, 0.405, 4.849], [1.508, 7.009, 6.659], [4.88, 8.332, 9.857], [1.608, 1.248, 0.728], [10.05, 3.123, 4.818], [7.115, 7.199, 8.503], [5.848, 2.761, 7.046], [3.525, 1.696, 5.86], [4.406, 9.672, 4.563], [5.297, 8.0, 6.541], [0.984, 3.855, 2.164], [9.711, 0.605, 2.919], [0.425, 7.083, 1.426], [2.594, 7.269, 3.675], [7.674, 4.285, 8.671], [10.021, 6.172, 8.774]], "Hf": [[2.235, 9.605, 7.72], [6.592, 10.303, 1.82], [6.518, 2.357, 4.041], [3.916, 1.852, 2.228], [9.758, 9.869, 10.047], [6.22, 3.985, 0.966], [4.103, 4.634, 5.22], [7.705, 1.317, 8.876], [8.669, 4.944, 3.054]], "O": [[5.924, 8.785, 4.977], [7.59, 6.206, 4.428], [2.399, 7.584, 8.145], [1.349, 7.386, 4.891], [3.269, 1.88, 10.185], [5.283, 6.301, 5.869], [8.822, 8.358, 5.225], [7.788, 5.632, 1.312], [6.611, 7.753, 10.137], [9.73, 1.926, 9.032], [7.139, 8.321, 2.54], [9.629, 3.753, 1.654], [7.758, 3.0, 10.177], [4.148, 3.757, 1.199], [1.776, 3.219, 8.211], [0.285, 4.388, 3.799], [8.372, 3.302, 4.498], [1.052, 3.054, 0.225], [9.281, 4.694, 9.277], [4.612, 3.974, 7.392], [4.491, 3.031, 3.789], [2.667, 5.618, 6.307], [4.065, 9.624, 8.966], [5.024, 9.343, 1.021], [8.927, 7.521, 8.546], [3.244, 1.066, 7.475], [0.474, 5.724, 7.32], [7.546, 2.92, 7.535], [0.229, 9.662, 3.772], [0.945, 0.631, 6.605], [0.458, 8.543, 7.01], [2.736, 0.148, 1.604], [2.658, 3.212, 5.659], [6.812, 3.937, 2.842], [7.809, 0.156, 0.177], [0.077, 3.222, 6.47], [10.302, 0.751, 1.247], [1.798, 7.863, 2.197], [5.268, 5.987, 1.51], [5.241, 0.495, 3.381], [2.004, 2.416, 2.326], [5.887, 1.881, 1.437], [0.139, 1.634, 4.101], [0.737, 6.53, 10.101], [2.919, 0.51, 4.675], [5.087, 7.105, 8.328], [3.438, 7.624, 0.299], [9.806, 8.4, 0.813], [7.447, 5.652, 7.488], [3.764, 8.946, 6.228], [8.784, 10.161, 8.087], [1.279, 0.008, 9.455], [3.225, 5.145, 9.426], [3.777, 8.529, 3.381], [3.497, 5.752, 3.616], [9.818, 6.782, 2.917], [7.959, 0.785, 3.158], [6.979, 8.369, 7.207], [5.722, 1.592, 8.552], [1.891, 5.287, 1.616], [6.151, 3.906, 5.493], [5.339, 1.586, 5.811], [6.123, 4.814, 9.447]]}}, "run_times": ["melt and quench on the learned potential PET-MAD-S 1.6 (with VASP's single points, to correct its pressure), 6 runs (102 atoms): 4,087 to 11,148 s each on 4 vCPUs (AMD EPYC, Intel Xeon).", "r²SCAN+rVV10 relaxation in VASP, 6 runs (102 atoms): 201 to 461 s each on 16 vCPUs (AMD EPYC, Intel Xeon).", "r²SCAN response to a field in VASP, 4 runs (102 atoms): 662 to 1,243 s each on 16 vCPUs (AMD EPYC).", "r²SCAN+rVV10 force constants in VASP, 4 runs (102 atoms): 458 to 693 s each on 16 vCPUs (AMD EPYC, Intel Xeon).", "r²SCAN+rVV10 elastic constants in VASP, 6 runs (102 atoms): 647 to 1,034 s each on 16 vCPUs (AMD EPYC, Intel Xeon).", "HSE06 levels in VASP, 4 runs (102 atoms): 118 to 156 s each on 16 vCPUs (AMD EPYC).", "r²SCAN optical spectrum in VASP, 4 runs (102 atoms): 335 to 755 s each on 16 vCPUs (AMD EPYC, Intel Xeon)."]}